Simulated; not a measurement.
{"material": "amorphous Hf₇₀Ga₃₀ oxide", "nominal_atomic_percent": {"Ga": 10.53, "Hf": 24.56, "O": 64.91}, "how_its_cells_were_made": "The learned potential PET-MAD-S 1.6 cooled 6 melts of about 98 atoms (starting temperature 4200 to 4400 K) at 92 to 97 K/ps, with its pressure corrected to DFT's, to 45% of their starting temperature, and then to 300 K in a few ps. VASP, in r²SCAN+rVV10 without spin, then relaxed each glass's atoms and volume at 0 K. Springs kept the hot anions from pairing. So fast a quench leaves more disorder than a real glass has, and the composition may really crystallise or unmix.", "cell": "Number 6 of 6. One cell's values scatter about the glass's.", "atoms_in_the_cell": {"Ga": 10, "Hf": 25, "O": 65}, "structure": {"method": "A learned potential's quench, last relaxed in r²SCAN+rVV10 by our DFT code.", "cubic_cell_side_angstrom": 10.789, "positions_angstrom": {"Ga": [[7.65, 4.81, 1.15], [7.01, 0.22, 0.06], [8.46, 4.16, 9.01], [4.52, 6.44, 1.52], [10.41, 9.24, 9.47], [5.46, 8.31, 9.53], [3.99, 6.66, 4.25], [2.06, 4.19, 3.2], [7.84, 7.73, 10.58], [0.9, 7.28, 7.12]], "Hf": [[0.62, 4.28, 8.37], [5.23, 5.19, 9.67], [0.89, 1.98, 5.88], [4.22, 6.97, 7.07], [3.58, 3.82, 6.26], [6.65, 4.04, 6.23], [9.78, 4.67, 4.97], [6.29, 9.78, 6.28], [3.14, 3.04, 0.39], [3.61, 10.3, 4.4], [6.58, 10.47, 3.09], [3.91, 10.32, 0.67], [7.16, 7.23, 4.24], [10.61, 2.84, 0.45], [1.22, 0.75, 2.39], [8.69, 1.26, 8.09], [1.81, 8.16, 2.47], [5.52, 1.72, 8.75], [8.72, 7.03, 7.32], [2.79, 10.18, 7.93], [9.56, 9.55, 2.09], [2.28, 7.34, 10.14], [5.53, 2.86, 3.15], [8.83, 1.5, 4.39], [10.14, 6.17, 2.08]], "O": [[9.63, 5.44, 8.53], [8.32, 6.53, 1.11], [10.48, 2.73, 4.28], [1.3, 3.0, 1.9], [5.19, 3.97, 4.78], [7.97, 10.61, 1.51], [1.42, 0.47, 7.14], [5.5, 6.8, 3.02], [10.63, 3.74, 6.6], [2.84, 10.12, 2.48], [2.56, 1.12, 0.69], [1.86, 0.71, 4.4], [1.43, 9.04, 9.52], [8.64, 5.93, 3.63], [3.76, 3.19, 2.28], [7.9, 5.62, 6.1], [0.38, 5.12, 3.47], [5.52, 9.27, 4.45], [1.44, 3.59, 10.16], [7.24, 1.73, 3.0], [4.85, 0.91, 3.63], [7.44, 1.63, 9.78], [9.67, 1.26, 6.3], [5.44, 6.83, 5.48], [6.19, 4.28, 1.95], [6.84, 0.4, 7.64], [1.43, 6.13, 8.58], [0.77, 9.67, 1.57], [5.41, 8.5, 7.68], [6.89, 9.31, 10.1], [10.1, 0.18, 3.43], [2.11, 3.19, 7.42], [9.49, 8.6, 0.15], [3.3, 7.88, 1.09], [10.43, 1.07, 1.05], [3.82, 9.16, 9.79], [5.4, 9.68, 1.71], [7.59, 3.15, 7.76], [3.97, 6.73, 9.08], [7.51, 7.08, 8.87], [3.09, 5.75, 5.85], [9.68, 0.01, 9.08], [2.35, 3.27, 4.8], [2.97, 5.86, 2.91], [8.04, 3.35, 4.96], [7.13, 4.55, 10.16], [5.79, 6.91, 0.07], [4.12, 10.38, 6.35], [10.25, 8.24, 7.89], [2.93, 8.26, 4.2], [9.87, 2.91, 9.25], [5.28, 0.95, 0.13], [7.46, 0.12, 5.02], [4.58, 3.29, 9.71], [10.47, 6.41, 6.06], [3.73, 5.19, 0.33], [9.41, 4.2, 1.25], [0.98, 6.74, 0.88], [10.59, 7.88, 2.99], [3.83, 0.78, 8.8], [5.12, 2.63, 6.95], [7.68, 8.27, 6.03], [5.2, 5.13, 7.57], [7.92, 8.75, 3.2], [2.5, 8.18, 7.08]]}}, "density": {"method": "The volume that VASP's r²SCAN+rVV10 gave after the learned potential's quench.", "known_error": "It was 4% from the measured density (root mean square) in 45 oxide glasses and dense films.", "g_per_cm3": 8.2}, "thermal_conductivity": {"method": "Calculated by the harmonic theory of Allen and Feldman, in r²SCAN+rVV10 without spin, by our plane-wave PAW DFT code. That relaxed the cell's atoms again at its volume, to 0.003 eV/Å, and found its force constants by perturbation theory, at 500 eV and Γ. They were interpolated to 4×4×4 wavevectors, with the long-ranged forces of the Born charges. A mode's diffusivity sums its couplings to the others by the heat flux, and we gave that sum's delta function a Gaussian's standard deviation of 1.1 meV, which is four spacings of the lower half of the modes. The modes have Bose–Einstein statistics, and the structure is frozen at every temperature. Anharmonicity, the long free paths of sound waves, any electrons' heat and a film's interfaces are left out.", "known_error": "It usually reads low, and it failed its check on films. For about 55 bulk oxide glasses at room temperature, it gave a median 0.8 of the measured value, and 0.65 to 1.1 for eight in ten. About a quarter of those were measured as diffusivities, which we multiplied by our own heat capacities. For 19 oxide and nitride films the median was 0.8 too, but that range was 0.5 to 1.6, and it predicted the changes between one laboratory's films no better than assuming none. In–Zn and In–Ga–Zn oxides read 0.45 to 0.75, and no oxide of Hf or Zr could be checked. Other temperatures are nearly unchecked, and the cold values can be much lower still, as Si₃N₄'s was at 100 K.", "at_300_k_w_per_m_k": 0.808, "along_x_y_and_z_at_300_k_w_per_m_k": [0.844, 0.789, 0.792], "by_temperature_w_per_m_k": {"100 K": 0.416, "150 K": 0.564, "200 K": 0.673, "250 K": 0.752, "300 K": 0.808, "400 K": 0.88, "500 K": 0.92, "600 K": 0.944}}, "dielectric_response": {"method": "Perturbation theory in r²SCAN+rVV10 by our DFT code, on a shifted 2×2×2 mesh, with the ions' part from the harmonic modes at Γ. One soft mode can dominate that part in a cell.", "known_error": "These weren't themselves checked against measurements. In 356 oxide cells both constants were a median 2% above those of a method in VASP, whose static constant erred by about 25% against measured oxides. That one was 1.6 to 1.8 times too high for five of nine films with much La or Zr, and only 0.4 to 0.6 of the four highest measured constants, those of Nb₂O₅, SrTa₂O₆, LaLuO₃ and a bismuth borate.", "electronic_dielectric_constant": 4.06, "static_dielectric_constant": 17.2, "mean_born_charges_e": {"Ga": 3.1, "Hf": 4.91, "O": -2.37}}, "run_times": ["r²SCAN+rVV10 relaxation, perturbation theory with a field and Allen–Feldman sums in our DFT code (100 atoms): 868 s on 16 vCPUs (AMD EPYC)."]}